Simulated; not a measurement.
{"formula": "Ba4Ag3Ge20", "space_group": "Pm-3n", "property": "sound speeds, the Debye temperature, and rough estimates of the thermal conductivity", "method": {"name": "Christoffel's equation for sound, starting from the crystal as relaxed in r²SCAN+rVV10", "program": "dft", "run_in": "r²SCAN+rVV10", "by_quantity": ["Debye temperature, longitudinal speed of sound, transverse speed of sound: r²SCAN+rVV10, from the elastic constants"], "in_general": "The elastic constants, from strained cells in the ground state's own method, give the speeds and the Debye temperature. Cahill's model gives the conductivity of a glass, and Slack's formula a rough one for the crystal, with no scattering calculated and the anharmonicity guessed from Poisson's ratio. In our test on 51 measured crystals, with r²SCAN's elastic constants, Slack's was typically off by a factor of 2.6, either way. The ground state's own program gives the stresses. Our own scripts fit the elastic constants to them, and apply the published formulas."}, "caution": "Some of these results are doubtful; see the notes after them.", "values": {"longitudinal_sound_speed_of_a_polycrystal_in_km/s": 4.07, "shear_sound_speed_of_a_polycrystal_in_km/s": 2.14, "Debye_mean_of_the_sound_speeds_in_km/s": 2.39, "highest_sound_speed_in_any_direction_in_km/s": 4.2, "lowest_sound_speed_in_any_direction_in_km/s": 1.9, "acoustic_impedance_of_a_polycrystal_in_MRayl": 24.8, "Debye_temperature_from_the_elastic_constants_in_K": 248, "least_lattice_thermal_conductivity_at_300_K_by_Cahill's_model_in_W/(m_K)": 0.54, "lattice_thermal_conductivity_at_300_K_by_Slack's_formula_in_W/(m_K)": null}, "structure": {"cell": {"a": 10.826}, "sites": [["Ba", "2a", 0, 0, 0], ["Ba", "6c", 0.25, 0, 0.5], ["Ag", "6d", 0.25, 0.5, 0], ["Ge", "16i", 0.1831, 0.1831, 0.1831], ["Ge", "24k", 0, 0.1154, 0.3072]], "relaxed_in": "r²SCAN+rVV10", "starting_structure": "a calculated one from the Materials Project"}, "notes_on_the_results": {"notes": ["Sound, from the elastic constants by the DFT code's r²SCAN+rVV10: in a polycrystal 4.07 km/s lengthwise and 2.14 in shear, from a bulk modulus of 63.6 GPa, a shear modulus of 27.9 GPa and a density of 6.09 g/cm³. Its acoustic impedance is 24.8 MRayl.", "The three waves' speeds in km/s are 3.91, 2.32 and 2.32 along a. Over all directions they range from 1.90 to 4.20.", "Debye temperature: 248 K, from a mean speed of 2.39 km/s, which is over the single crystal's directions and weights the slowest waves most.", "Cahill's model gives 0.54 W/(m K) at 300 K for the conductivity that its lattice would have as a glass, which is roughly the least that it could have.", "In r²SCAN+rVV10 it is a metal, whose electrons carry and scatter heat, so Slack's estimate is left out.", "A strain moves atoms by up to 0.10 Å, so a constant may depend on the strain's size."]}, "run_times": {"this_calculation": ["r²SCAN+rVV10 relaxation in a fixed cell for the elastic constants, 4 runs (54 atoms, 7×7×7 k-mesh): from 18 min (7 steps) to 42 min (8 steps) on 32 vCPUs, summing to 2.2 h.", "r²SCAN+rVV10 relaxation in a fixed cell for the elastic constants, 3 runs (54 atoms, 7×7×7 k-mesh, 2 steps): 5.0 to 5.9 min each on 16 vCPUs (Intel Xeon), summing to 17 min.", "r²SCAN+rVV10 single point for the elastic constants (54 atoms, 7×7×7 k-mesh): 68 s on 16 vCPUs (AMD EPYC).", "Together these used 77 vCPU-hours."]}}